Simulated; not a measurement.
{"title": "Cl* → Cl(g), at a surface In atom on InSb(110)", "sort": "desorption of a radical", "process": "epitaxy on InSb from the vapour, or its doping, pretreatment or contamination", "equation": "Cl* → Cl(g)", "surface": "InSb(110): unreconstructed, and the face of cleavage rather than the usual one of growth. It is clean but for the reacting site. The site is two bonded surface atoms (In and Sb), of which the first bears Cl and the second nothing. The step takes place at the first of those two atoms. In the equation, * marks a group on the surface.", "series": [{"series": "desorption of a radical, as the crystal changes (reaction: Cl* → Cl(g); face: (110); cover of the other sites: none; other atom's group: nothing)", "what_changes": "the crystal", "here": "InSb, at a surface In atom"}, {"series": "desorption of a radical, as the reaction changes (crystal: InSb; face: (110); cover of the other sites: none; other atom's group: nothing; at a surface In atom)", "what_changes": "the reaction", "here": "Cl* → Cl(g)"}], "method": {"slab": "The slab has 5 atomic layers, and was built at the bulk's r²SCAN+rVV10 lattice constants. Its lowest layer is held, as is the underside's ending of H. The top's reconstruction and cover were chosen, and weren't tested against others. For this record DFT relaxed all but the 24 held atoms of the slab's 73 (In₃₀Sb₃₀H₁₂Cl), in a periodic cell of 13.83 by 13.04 Å at 90° (1.80 nm²) that is 25 Å high.", "dft": "Plane-wave PAW DFT in our DFT code, with a cutoff of 510 eV (around which the plane waves fade out), a 2×2 mesh of k-points shifted from Γ by 0.5 and 0.5 of a step, Gaussian smearing of 0.02 eV and a dipole correction. Each gas is one molecule in a box, at the same cutoff. Structures were converged on r²SCAN+rVV10's own forces, to 0.03 eV/Å unless a doubt says otherwise, by our optimiser, in which a learned potential only chooses the next point. Each energy is then a single point with a search for lower electronic states, magnetic ones included. The values in HSE06-D3(BJ), rev-vdW-DF2, RPBE and ωB97M-V are such single points on r²SCAN+rVV10's structures, and not those methods' own minima or saddles. RPBE has no dispersion term, so can put a state that dispersion binds, as it does a large adsorbed molecule, far too high. The values on a finer k-mesh are single points on the same structures. VASP 6.6.1 repeated r²SCAN+rVV10's single points, with its own PAW datasets and a cutoff of 600 eV.", "search": "Where a state's sites or forms were searched, that was done with the potential PET-MAD (PET-MAD-S 1.6, learned from r²SCAN without spin), with D3(BJ) added. DFT relaxed the lowest few, and its lowest is given, passing over any that were seen to have split or swapped atoms. A lower form may exist."}, "known_errors": ["Too few measurements were found to check this sort of step. Against the measured barrier to methyl's desorption from GaAs(001), whose face and coverage needn't be ours, r²SCAN+rVV10 was 0.37 eV too low (19% of its size). On the same structures the error was 0.26 eV (13%) in HSE06-D3(BJ), 0.36 eV (18%) in rev-vdW-DF2, 0.74 eV (38%) in RPBE.", "On our structures, mostly of non-metals, VASP's single points repeated 133 of r²SCAN+rVV10's barriers to 0.008 eV on average (1% of their mean size), and 159 reaction energies to 0.012 eV (1%). A finer k-mesh moved such values by under 0.01 eV on average (under 1%), and by 0.17 eV at most.", "Energies are electronic ones, extrapolated to no smearing, with no zero-point, thermal or entropy terms and no spin–orbit coupling. They hold for this slab and coverage, and the slab's size wasn't varied for this case."], "values": [{"quantity": "desorption energy", "definition": "The energy that it takes to break the In–Cl bond and carry the radical to the gas, with the surface relaxed before and after. No path between the two was calculated.", "eV": {"r²SCAN+rVV10": 2.76, "HSE06-D3(BJ)": 2.55, "rev-vdW-DF2": 2.82, "RPBE": 2.46, "r²SCAN+rVV10 on a finer k-mesh": 2.77}, "agreement": "The slab's 3 methods with dispersion agree on the sign, and span 0.27 eV, or 10% of r²SCAN+rVV10's value. RPBE, without dispersion, has the same sign as r²SCAN+rVV10."}], "notes": ["HSE06-D3(BJ)'s values are less sure, since the program warned of the state “the surface before” (gap may close)."], "states": {"about": "All of these are r²SCAN+rVV10's, unless a key names another method. An atom's number is its place in the cell, and a bonded neighbour is any atom within about 1.3 times the sum of the covalent radii, which at a saddle can be a mere contact. Atoms' moments are Hirshfeld's. A slab's gap and edges are those of the whole thin slab at its k-points, surface states and underside included, so they aren't the material's own. Those points omit Γ, so they can overstate even the slab's gap, and serve only to compare states. The dipole is the whole cell's, and is positive where its positive end is on top.", "each": [{"state": "the surface before", "formula": "In₃₀Sb₃₀H₁₂Cl", "forms_relaxed_by_dft": 2, "bonded_neighbours_Å": {"In8": "Cl73 2.42, Sb20 2.83, Sb5 2.85, Sb4 2.85", "Cl73": "In8 2.42"}, "bader_charges_e": {"In8": 0.77, "Cl73": -0.67}, "moments_muB": {"cell": 0.94}, "gap_eV": {"r²SCAN+rVV10": 0.05, "HSE06-D3(BJ)": 0.11}, "band_edges_from_the_vacuum_eV": {"HSE06-D3(BJ)": {"highest_filled": -5.53, "lowest_empty": -5.42}}, "dipole_e_Å": -0.2, "positions_Å": "Sb4 2.34 4.62 16.93; Sb5 6.88 4.63 16.93; In8 4.61 6.30 16.53; Sb20 4.61 8.03 14.28; Cl73 4.61 8.02 18.23"}, {"state": "the surface after", "formula": "In₃₀Sb₃₀H₁₂", "forms_relaxed_by_dft": 2, "bonded_neighbours_Å": {"In8": "Sb20 2.80, Sb5 2.81, Sb4 2.81"}, "bader_charges_e": {"In8": 0.47}, "gap_eV": {"r²SCAN+rVV10": 1.45, "HSE06-D3(BJ)": 1.76}, "band_edges_from_the_vacuum_eV": {"r²SCAN+rVV10": {"highest_filled": -5.04, "lowest_empty": -3.59}, "HSE06-D3(BJ)": {"highest_filled": -5.16, "lowest_empty": -3.4}}, "dipole_e_Å": 0.25, "positions_Å": "Sb4 2.31 4.54 16.92; Sb5 6.92 4.54 16.92; In8 4.62 5.92 16.10; Sb20 4.61 8.07 14.31"}, {"state": "Cl in the gas", "formula": "Cl", "bonded_neighbours_Å": {"Cl1": "none"}, "bader_charges_e": {"Cl1": 0.0}, "moments_muB": {"molecule": 1.0, "Cl1": 1.0}}]}, "run_times": ["relaxations with the learned potential PET-MAD and D3(BJ), 2 runs (72 to 73 atoms): 26 to 30 s each on 8 vCPUs (AMD EPYC).", "r²SCAN+rVV10 relaxation in our DFT code, with the learned potential PET-MAD choosing the steps, 4 runs (72 to 73 atoms): 187 to 629 s each on 16 vCPUs (AMD EPYC, Intel Xeon).", "r²SCAN+rVV10 single point in our DFT code, with a search for lower electronic states, 4 runs (72 to 73 atoms): 147 to 243 s each on 16 vCPUs (AMD EPYC, AMD EPYC 9755, Intel Xeon 6975P-C).", "rev-vdW-DF2 single point in our DFT code, with a search for lower electronic states, 2 runs (72 to 73 atoms): 103 to 370 s each on 16 vCPUs (AMD EPYC, Intel Xeon).", "RPBE single point in our DFT code, with a search for lower electronic states, 2 runs (72 to 73 atoms): 127 to 152 s each on 16 vCPUs (Intel Xeon, Intel Xeon 6975P-C).", "HSE06-D3(BJ) single point in our DFT code, with a search for lower electronic states, 2 runs (72 to 73 atoms): 26 to 27 s each on one H100.", "r²SCAN+rVV10 single point in our DFT code, with a search for lower electronic states (73 atoms): 393 s on 60 vCPUs (AMD EPYC).", "ωB97M-V single point in our DFT code, with a search for lower electronic states (72 atoms): 75 s on one H100.", "r²SCAN+rVV10 single point in our DFT code, with a search for lower electronic states (72 atoms): 516 s on 32 vCPUs (Intel Xeon).", "r²SCAN+rVV10 relaxation of a molecule in our DFT code, with the learned potential PET-MAD choosing the steps (1 atoms): 79 s on 8 vCPUs (AMD EPYC).", "r²SCAN+rVV10 single point of a molecule in our DFT code, with a search for lower electronic states, 2 runs (1 atoms): 110 to 112 s each on 8 vCPUs (AMD EPYC).", "rev-vdW-DF2 single point of a molecule in our DFT code, with a search for lower electronic states (1 atoms): 89 s on 8 vCPUs (AMD EPYC).", "RPBE single point of a molecule in our DFT code, with a search for lower electronic states (1 atoms): 29 s on 8 vCPUs (AMD EPYC).", "HSE06-D3(BJ) single point of a molecule in our DFT code, with a search for lower electronic states (1 atoms): 28 s on 8 vCPUs (AMD EPYC).", "ωB97M-V single point of a molecule in our DFT code, with a search for lower electronic states (1 atoms): 81 s on 8 vCPUs (AMD EPYC)."]}